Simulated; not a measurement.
{"film": "amorphous In–Ga–Zn oxide (In:Ga:Zn = 1:4:1)", "defect": "an oxygen vacancy", "method": "Plane-wave PAW DFT in VASP 6.6.1, with the potentials In_d, Ga_d_GW, Zn, O and H, at 450 eV, in a periodic amorphous cell of about 72 metal atoms, made self-consistent at the one k-point (¼, ¼, ¼). Each run begins with a rough one in PBEsol, which in a charged cell gives a BRMIX warning, as it starts from neutral atoms. Every run is a single point at a structure that r²SCAN relaxed in our DFT code, in a cell that a learned potential had quenched. A defect's structure is a minimum from a search about one site. It needn't be the lowest there, nor its charge the stable one. The cell has one defect for about 100 O, and a uniform background cancels any charge. Its O are matched to the perfect film's by the least movement, which also names any vacant site, and a distance from the defect is from the nearest of that site and its H. r²SCAN and LAK are meta-GGAs, and HSE06 is a screened hybrid. A hyperfine coupling, as ESR or ENDOR sees it, is between the cell's one unpaired electron and a nucleus, with the atoms at rest, scalar relativity and no spin–orbit coupling. It has an isotropic (Fermi contact) part and a dipolar one, and its principal values include both. The core's polarisation is included for O, and left out for the metals. The nuclear g-factors are 5.586 for ¹H, −0.758 for ¹⁷O, 1.231 for ¹¹⁵In, 1.344 for ⁶⁹Ga and 0.350 for ⁶⁷Zn, from PySCF's table. An atom's spin is that within its own sphere, so the atoms' spins add up to less than one, and H's small sphere holds only about 37% of a neutral H atom's. The spread is the share of the atoms over which the spin lies, by the participation ratio of their spins' sizes. The pattern's standard deviation is that in field of all the ESR lines together, resolved splittings included, from the couplings of all the cell's In, Ga and H, taken as those isotopes, over all directions, at a g of 2 and in a much greater field. It isn't one line's width, and where one nucleus gives most of it, ESR may see separate lines. In, Ga and Zn count as bonded to O within 2.65, 2.35 and 2.5 Å, and to H within 2.45, 2.2 and 2.25, and H to O within 1.3.", "film's_making": "The film is modelled by 8 cubic, periodic and stoichiometric cells of 174 atoms, with no surface and no hydrogen of their own. A learned potential cooled each from a melt, at 10 K/ps from 1,900 to 700 K, at no pressure. r²SCAN relaxed the cells to zero pressure, though a cube keeps a shear stress of about 1 GPa, and aged them: it put a vacancy (neutral, and +2) or a proton at each O, or a hydride beside each metal atom, relaxed, undid that and relaxed again, and kept any form that was over 0.04 eV lower with no O–O or metal–metal bond. A wider search can still find lower ones. A sputtered or ALD film isn't made so, and its structure may differ.", "known_errors": "Such a form is almost never the stable one, and many sites have none. Of about 2,100, 99% lay over the mean of the two neighbouring charges in HSE06, and a neutral H atom by 1.7 to 3.2 eV. In eight small radicals in r²SCAN, each element's largest principal values were on average within 3% of those of PySCF with all electrons. In another, whose spin lies in a p orbital of O, r²SCAN's isotropic part there was 50% too large, and HSE06's 4%. At a Zn with spin in its d shell, the core's term that is left out can exceed the isotropic coupling. In six defects' cells in r²SCAN, four k-points moved the largest isotropic coupling by at most 3%, though in three the gap closed, so a larger cell, which wasn't tried, might not hold the electron so. LAK's and HSE06's values are at r²SCAN's structure, and would differ at their own. No second code has repeated a film.", "lab_check": "Against the largest principal values at ten nuclei, of interstitial Zn in ZnSe, H in CaF₂, muonium in MgO and the radicals ZnH, GaO and InO, HSE06's median miss was 5%, with eight within 30%, which passes our bars of 15% and three quarters. r²SCAN's was 5%, and LAK's 6%. But the only Ga and In among them, in GaO and InO, were 46 and 68% too small in HSE06, 30 and 44% in r²SCAN, and 10 and 12% in LAK. We found no measured coupling of a vacancy, or in a film.", "series": "Hyperfine couplings: oxygen vacancies in amorphous In–Ga–Zn oxide (In:Ga:Zn = 1:4:1)", "cell": {"name": "cell 1, site 95", "atoms_with_no_defect": "In12 Ga48 Zn12 O102", "side_Å": 12.91, "film's_density_g/cm³": 5.53}, "charge": "+1", "metals_about_the_vacant_site_in_the_perfect_film": "Ga3", "atoms_within_4_Å_of_the_defect_or_described_below,_by_their_numbers_in_this_cell,_xyz_in_Å": "the vacant site: 0.00 0.00 0.00; Ga 44: -1.15 1.26 0.28; Ga 50: 1.01 -0.35 -1.73; Ga 18: 1.43 -0.19 1.50; O 152: 2.06 -0.81 -0.09; O 167: -0.10 -1.84 -1.57; O 149: 1.59 1.72 1.14; Ga 37: -0.60 -2.75 -0.05; O 89: -2.79 0.55 -0.03; O 166: -0.97 1.61 2.15; O 122: 0.26 -0.91 2.80; O 150: 1.94 1.43 -1.83; O 154: -1.93 -2.20 1.06; O 136: -0.12 0.45 -3.11; O 111: -1.10 3.02 -0.19; Ga 29: 2.17 2.61 -0.45; O 102: 0.89 -3.28 0.96; Ga 27: 0.62 2.50 2.54; O 79: 2.59 -0.89 -2.68; Ga 15: -1.85 -0.17 -3.41; O 88: 2.79 -0.49 2.76; Ga 53: 3.42 -2.04 -0.29; In 0: -2.66 4.22 0.48", "electrons": "one more than O²⁻, OH⁻, H⁻ and H₂ need", "spin's_spread": {"r²SCAN": 0.035, "LAK": 0.036, "HSE06": 0.032}, "atom_with_the_most_spin_in_its_sphere": {"r²SCAN": "Ga 44", "LAK": "Ga 44", "HSE06": "Ga 44"}, "nuclei,_which_are_any_H_and_the_atoms_with_the_most_spin_or_contact_density": [{"nucleus": "⁶⁹Ga of atom 44", "neighbours": "O at 1.82, 1.82 and 1.91 Å; nearest metal Ga at 3.13 Å", "from_the_defect_Å": 1.73, "in_the_perfect_film": "O at 1.80, 1.81, 1.85 and 1.90 Å; nearest metal Zn at 3.09 Å", "moved_from_there_Å": 0.15, "spin_in_s,_p_and_d": {"r²SCAN": "0.104 0.117 0.006", "LAK": "0.105 0.115 0.005", "HSE06": "0.108 0.120 0.008"}, "isotropic_coupling_MHz": {"r²SCAN": 1987, "LAK": 2042, "HSE06": 2034}, "principal_values_MHz": {"r²SCAN": [1913, 1916, 2132], "LAK": [1964, 1966, 2197], "HSE06": [1957, 1960, 2185]}}, {"nucleus": "¹⁷O of atom 89", "neighbours_(and_how_many_O_each_metal_has)": "Ga at 1.82 Å (3 O), Zn at 1.94 Å (4 O), In at 2.14 Å (6 O)", "from_the_defect_Å": 2.84, "in_the_perfect_film": "Ga at 1.80 Å (4 O), Zn at 1.93 Å (4 O), In at 2.12 Å (6 O)", "moved_from_there_Å": 0.17, "spin_in_s,_p_and_d": {"r²SCAN": "0.006 0.049 0.000", "LAK": "0.006 0.054 0.000", "HSE06": "0.006 0.047 0.000"}, "isotropic_coupling_MHz": {"r²SCAN": -52.7, "LAK": -55.0, "HSE06": -51.7}, "principal_values_MHz": {"r²SCAN": [-42.2, -42.7, -73.2], "LAK": [-44.3, -45.0, -75.9], "HSE06": [-41.7, -41.8, -71.7]}}, {"nucleus": "¹⁷O of atom 149", "neighbours_(and_how_many_O_each_metal_has)": "Ga at 1.87 Å (4 O), Ga at 1.91 Å (4 O), Ga at 1.95 Å (4 O)", "from_the_defect_Å": 2.6, "in_the_perfect_film": "Ga at 1.84 Å (4 O), Ga at 1.88 Å (4 O), Ga at 2.04 Å (5 O)", "moved_from_there_Å": 0.14, "spin_in_s,_p_and_d": {"r²SCAN": "0.005 0.040 0.000", "LAK": "0.005 0.041 0.000", "HSE06": "0.005 0.036 0.000"}, "isotropic_coupling_MHz": {"r²SCAN": -43.7, "LAK": -45.0, "HSE06": -43.6}, "principal_values_MHz": {"r²SCAN": [-35.3, -35.5, -60.3], "LAK": [-36.9, -37.0, -61.1], "HSE06": [-35.5, -35.9, -59.4]}}, {"nucleus": "⁶⁹Ga of atom 50", "neighbours": "O at 1.86, 1.92, 1.95, 1.99 and 2.02 Å; nearest metal Ga at 2.83 Å", "from_the_defect_Å": 2.03, "in_the_perfect_film": "O at 1.91, 1.93, 1.94, 1.98, 2.08 and 2.16 Å; nearest metal Ga at 2.89 Å", "moved_from_there_Å": 0.12, "spin_in_s,_p_and_d": {"r²SCAN": "0.004 0.007 0.006", "LAK": "0.003 0.005 0.007", "HSE06": "0.005 0.009 0.007"}, "isotropic_coupling_MHz": {"r²SCAN": 84, "LAK": 60, "HSE06": 82}, "principal_values_MHz": {"r²SCAN": [76, 76, 101], "LAK": [51, 51, 77], "HSE06": [73, 74, 100]}}, {"nucleus": "⁶⁹Ga of atom 18", "neighbours": "O at 1.81, 1.88, 1.90 and 1.95 Å; nearest metal Ga at 2.75 Å", "from_the_defect_Å": 2.08, "in_the_perfect_film": "O at 1.84, 1.94, 1.96, 1.98 and 2.04 Å; nearest metal Ga at 2.88 Å", "moved_from_there_Å": 0.18, "spin_in_s,_p_and_d": {"r²SCAN": "0.004 0.004 0.005", "LAK": "0.003 0.002 0.005", "HSE06": "0.004 0.005 0.005"}, "isotropic_coupling_MHz": {"r²SCAN": 86.2, "LAK": 59.9, "HSE06": 75.3}, "principal_values_MHz": {"r²SCAN": [78.8, 81.0, 98.8], "LAK": [52.0, 54.6, 73.2], "HSE06": [67.6, 69.6, 88.8]}}, {"nucleus": "¹¹⁵In of atom 0", "neighbours": "O at 2.08, 2.11, 2.17, 2.21, 2.28 and 2.47 Å; nearest metal Zn at 3.15 Å", "from_the_defect_Å": 5.01, "in_the_perfect_film": "O at 2.10, 2.13, 2.17, 2.21, 2.21 and 2.34 Å; nearest metal Zn at 3.06 Å", "moved_from_there_Å": 0.2, "spin_in_s,_p_and_d": {"r²SCAN": "0.006 0.002 0.001", "LAK": "0.006 0.002 0.001", "HSE06": "0.006 0.002 0.001"}, "isotropic_coupling_MHz": {"r²SCAN": 180, "LAK": 156, "HSE06": 157}, "principal_values_MHz": {"r²SCAN": [177, 177, 185], "LAK": [153, 153, 162], "HSE06": [154, 154, 163]}}], "ESR_pattern's_standard_deviation_mT": {"whole": {"r²SCAN": 82.3, "LAK": 83.7, "HSE06": 83.4}, "without_the_nucleus_that_adds_most": {"r²SCAN": 21.4, "LAK": 18.1, "HSE06": 18.5}}, "run_times": ["r²SCAN single point with spin, and hyperfine couplings, in VASP (173 atoms): 2,215 s on 16 vCPUs (AMD EPYC).", "LAK single point with spin, and hyperfine couplings, in VASP (173 atoms): 2,493 s on 16 vCPUs (AMD EPYC).", "HSE06 single point with spin, and hyperfine couplings, in VASP (173 atoms): 4,132 s on 32 vCPUs (Intel Xeon)."]}